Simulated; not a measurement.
{"formula": "InAsS4", "space_group": "I-4", "property": "point defect", "of": {"defect": "S vacancy"}, "method": {"name": "HSE06 supercell at one k-point, with the atoms held where r²SCAN+rVV10 left them after a search in PBEsol, and corrected for its size", "program": "VASP 6.6.1, with our DFT code for the band gap and the permittivities, and pydefect 0.10.1 for the correction", "known_error": "Seven anion vacancies' levels were 0.5 eV from measured ones on average."}, "notes": ["Charges from +2 to −2 were calculated, in a supercell of 48 atoms whose images lie 11.4 Å apart. There, at one mean-value k-point, away from Γ, VASP relaxed 14 defect structures with PBEsol, and then, with r²SCAN+rVV10, the best at each charge that the defect held. A relaxation stops, often at its first step in the second functional, once it is predicted to gain under 4 meV more in the first or 8 meV in the second, and that gain is counted. One that runs out of steps may have up to 50 meV left. The size correction (after Kumagai and Oba) uses a static permittivity of 8.3 to 10.5 by axis.", "Only the nearest neighbours are listed, so longer bonds may be left out.", "The remaining notes are on the crystal's structure and ground state.", "The gap in r²SCAN+rVV10 is typically 20 to 30% too narrow, by our tests."], "caution": "Some of these results are doubtful; see the notes after them.", "values": {"host_band_gap_eV": 2.94, "stable_charges": [2, 1, 0, -1, -2], "transition_levels": [{"charges": "+2/+1", "above_valence_band_eV": 0.59, "below_conduction_band_eV": 2.35}, {"charges": "+1/0", "above_valence_band_eV": 0.67, "below_conduction_band_eV": 2.27}, {"charges": "0/-1", "above_valence_band_eV": 2.3, "below_conduction_band_eV": 0.64}, {"charges": "-1/-2", "above_valence_band_eV": 2.61, "below_conduction_band_eV": 0.33}]}, "structure": {"cell": {"a": 5.703, "c": 9.33}, "sites": [["In", "2a", 0, 0, 0], ["As", "2c", 0, 0.5, 0.25], ["S", "8g", 0.2063, 0.2518, 0.3744]], "relaxed_in": "r²SCAN+rVV10", "starting_structure": "a calculated one from the Alexandria database"}, "ground_state": {"method": "r²SCAN+rVV10", "program": "our DFT code", "energy_above_hull_meV_per_atom": 84, "magnetic_order": "none"}, "notes_on_the_results": {"notes": ["VASP then ran HSE06 on five of the defect's structures and on the perfect cell, with the atoms held. Those are the states that were stable in r²SCAN or might become so, and the hybrid hasn't tested any other charge. The valence-band top is the perfect cell's highest level, moved by r²SCAN's step from its k-point to the true top, and the gap of 2.9 eV is HSE06's by our DFT code.", "As the Fermi level rises through the gap, the defect's charge goes from +2 to +1, then 0, then −1, then −2. (+2/+1) lies 0.59 eV above the valence-band top and 2.35 eV below the conduction-band bottom. (+1/0) lies 0.67 eV above the valence-band top and 2.27 eV below the conduction-band bottom. (0/−1) lies 2.30 eV above the valence-band top and 0.64 eV below the conduction-band bottom. (−1/−2) lies 2.61 eV above the valence-band top and 0.33 eV below the conduction-band bottom.", "Counting from the valence-band top, the study from r²SCAN+rVV10's energies, in the same gap, has (+2/+1) at 0.64 eV; (+1/0) at 0.65 eV; (0/−1) at 2.13 eV; (−1/−2) at 2.51 eV.", "At a charge of +2, one In atom nearby moves 1.4 Å away from the site, and then has 4 S at 2.45 to 2.70 Å. At a charge of +1, with one unpaired electron and 85% of the atoms' spin on one As and three S, one In atom nearby moves 1.3 Å away from the site, and then has 4 S at 2.41 to 2.73 Å. At a charge of 0, its nearest As (at first 2.18 Å away) moves about 0.3 Å inwards, and its nearest In (at first 2.49 Å away) moves about 0.15 Å inwards. At a charge of −1, with one unpaired electron and 45% of the atoms' spin on one In, its nearest As (at first 2.18 Å away) moves about 0.35 Å inwards, and its nearest In (at first 2.49 Å away) moves about 0.3 Å inwards. At a charge of −2, its nearest As (at first 2.18 Å away) moves about 0.25 Å inwards, and its nearest In (at first 2.49 Å away) moves about 0.55 Å inwards.", "The charge +1 is stable by only 0.04 eV, which is within this method's error, so it may not be stable at all. HSE06 often makes so wide a gap too narrow, by a few tenths of an eV or, in the widest, by over 2 eV, so levels may lie further from one edge or both than is given, and one just inside the true gap may be missed."]}, "run_times": {"this_property": ["Our DFT code, r²SCAN single point, 2 runs (6 atoms): 6 s (4×4×4 k-mesh) and 8 s (245 k-points) on 4 vCPUs.", "Our DFT code, r²SCAN single point with band energies, 2 runs (6 atoms, 4×4×4 k-mesh): 6 s (bands at 18 k-points) and 12 s (bands at 81 k-points) on 4 vCPUs (Intel Xeon 6975P-C).", "Our DFT code, HSE06 single point with band energies (6 atoms, 4×4×4 k-mesh, bands at 2 k-points): 19 s on 16 vCPUs (AMD EPYC).", "Our DFT code, r²SCAN single point with band energies (6 atoms, 5×5×5 k-mesh, bands at 4 k-points): 7 s on 4 vCPUs (AMD EPYC).", "Our DFT code, r²SCAN DFPT Γ-point phonons, permittivity and Born charges with their ground state (6 atoms, 5×5×5 k-mesh, further k-points of its own for the field's response): 26 s on 4 vCPUs (Intel Xeon 6975P-C).", "pydefect, finite-size charge corrections, 18 runs: 2 to 3 s each on 4 vCPUs, summing to 44 s.", "Its runs, timed or not, include those on the perfect crystal, and the semilocal search for the defect's structures."]}}